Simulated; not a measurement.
{"formula": "YCuSb2", "space_group": "P4/nmm", "property": "electron–phonon coupling and superconductivity", "method": {"name": "Harmonic phonons and their coupling to the electrons by linear response in PBEsol, with spin–orbit coupling, and then the isotropic Eliashberg equations, with an assumed μ* of 0.13, the conventional value (arXiv:cond-mat/9604124), which we take at the phonons' root mean square energy", "program": "dft", "known_error": "In our tests on 11 heavy superconductors it gave 0.4 to 3.4 times the measured transition temperatures, and typically 0.8 times."}, "notes": ["The mesh of phonons stands for a supercell 12 Å wide. The electrons' smearing of 0.4 eV, with which the phonons were calculated, can hide a weak charge-density wave. For the sums over the Fermi surface, the phonons and their coupling were interpolated onto a much denser mesh.", "With an eighth of the points on the mesh for the Fermi surface, λ comes out within 1%. The full mesh's density of states is within 3% of the converged one. The phonons' own mesh wasn't refined. At q = (0, 0, 0.5), q = (0.5, 0, 0.5) and q = (0.5, 0.5, 0.5) in the reciprocal axes of the cell that is given, where a distortion would double the primitive cell, the phonons are merely interpolated, so an instability there could be missed.", "A transition temperature of zero means that none was found down to 0.1 K.", "It's in PBEsol since we don't run r²SCAN's linear response with spin–orbit coupling."], "caution": "Some of these results are doubtful; see the notes after them.", "values": {"electron_phonon_coupling_lambda": 0.33, "lambda_by_the_element_that_moves": {"Y": 0.08, "Cu": 0.07, "Sb": 0.18}, "three_lowest_branches_share_of_lambda_percent": 29, "most_strongly_coupled_share_of_the_zone_that_gives_half_of_lambda_percent": 39, "superconducting_temperature_K": 0.0, "superconducting_temperature_at_other_mu_star_K": {"0.10": 0.12, "0.16": 0}, "superconducting_temperature_anisotropic_K": 0.0, "sommerfeld_coefficient_with_phonon_enhancement_mJ_per_K2_per_mol_of_formula_units": 3.2, "states_of_both_spins_at_fermi_level_per_eV_per_atom": 0.26, "plasma_energy_eV": 4.9, "root_mean_square_fermi_speed_1e6_m_per_s": 0.88, "coupling_weighted_logarithmic_mean_phonon_energy_meV": 11, "coupling_weighted_root_mean_square_phonon_energy_meV": 14, "lambda_times_mean_square_phonon_energy_meV2": 64, "phonon_energy_below_which_half_of_lambda_lies_meV": 14, "highest_phonon_energy_meV": 24}, "structure": {"origin_choice": 2, "cell": {"a": 4.256, "c": 10.103}, "sites": [["Y", "2c", 0.25, 0.25, 0.2523], ["Cu", "2a", 0.75, 0.25, 0], ["Sb", "2b", 0.75, 0.25, 0.5], ["Sb", "2c", 0.25, 0.25, 0.8426]], "relaxed_in": "r²SCAN", "starting_structure": "a calculated one from the Materials Project"}, "ground_state": {"method": "r²SCAN", "program": "dft", "energy_above_hull_meV_per_atom": 0, "magnetic_order": "none"}, "notes_on_the_results": {"notes": ["The values aren't for the structure given, but for the one to which it relaxes again in PBEsol without spin–orbit coupling, where its volume is 4.3% smaller and its cell's proportions change by 4%."]}, "run_times": {"this_property": ["PBEsol single point, 2 runs (8 atoms): 7 s (64 k-points) and 17 s (486 k-points) on 4 vCPUs (Intel Xeon).", "PBEsol relaxation (8 atoms, 216 k-points, 6 steps): 22 s on 4 vCPUs (Intel Xeon).", "PBEsol+SOC DFPT electron–phonon coupling with its ground state, Boltzmann resistivity and Eliashberg equations (8 atoms, 216 k-points, 8-point q-mesh, 4,096-point fine k- and q-mesh): 45 min on 60 vCPUs (Intel Xeon).", "Together these used 45 vCPU-hours."]}}